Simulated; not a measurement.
{"formula": "Hf2RhIrAs2", "space_group": "Pm", "property": "point defect", "of": {"defect": "N on As's site", "site": ["As", "1b", 0.1244, 0.5, 0.8752]}, "method": {"name": "DD-RSH-CAM supercell at one k-point, with the atoms held where r²SCAN left them after a search in PBEsol, and corrected for its size", "program": "VASP 6.6.1, with our DFT code for the band gap and the permittivities, and pydefect 0.10.1 for the correction"}, "notes": ["An electron that might trap itself beside it wasn't sought. Only the nearest neighbours are listed, so longer bonds may be left out.", "The remaining notes are on the crystal's structure and ground state.", "The ground state's band edges weren't searched for again with spin–orbit coupling, so its gap with that may be too wide. The ground state's two gaps alone don't show whether spin–orbit coupling has inverted the bands."], "caution": "Some of these results are doubtful; see the notes after them.", "structure": {"cell": {"a": 7.436, "b": 4.293, "c": 14.236, "beta": 100.03}, "sites": [["Hf", "1a", 0, 0, 0], ["Hf", "1a", 0.2478, 0, 0.7499], ["Hf", "1a", 0.4981, 0, 0.5008], ["Hf", "1a", 0.7495, 0, 0.2484], ["Hf", "1b", 0.0023, 0.5, 0.5011], ["Hf", "1b", 0.2491, 0.5, 0.2484], ["Hf", "1b", 0.5, 0.5, 0.0011], ["Hf", "1b", 0.7522, 0.5, 0.7512], ["Rh", "1a", 0.1869, 0, 0.5631], ["Rh", "1a", 0.6876, 0, 0.0611], ["Rh", "1a", 0.9374, 0, 0.8135], ["Rh", "1b", 0.1862, 0.5, 0.0614], ["Ir", "1a", 0.4377, 0, 0.3128], ["Ir", "1b", 0.438, 0.5, 0.8132], ["Ir", "1b", 0.6882, 0.5, 0.5628], ["Ir", "1b", 0.9372, 0.5, 0.3131], ["As", "1a", 0.125, 0, 0.3754], ["As", "1a", 0.3744, 0, 0.124], ["As", "1a", 0.6254, 0, 0.8753], ["As", "1a", 0.8756, 0, 0.6258], ["As", "1b", 0.1244, 0.5, 0.8752], ["As", "1b", 0.3746, 0.5, 0.6255], ["As", "1b", 0.6249, 0.5, 0.3752], ["As", "1b", 0.8745, 0.5, 0.1241]], "relaxed_in": "r²SCAN", "starting_structure": "a calculated one from the Open Quantum Materials Database"}, "values": {"host_band_gap_eV": 0.48, "stable_charges": [0, -1], "transition_levels": [{"charges": "0/-1", "above_valence_band_eV": 0.04, "below_conduction_band_eV": 0.44}]}, "ground_state": {"method": "r²SCAN", "program": "our DFT code", "energy_above_hull_meV_per_atom": 0, "magnetic_order": "none"}, "notes_on_the_results": {"notes": ["Those differ slightly, which adds to the error of any difference between the runs, and can by itself fail a check.", "Charges from +2 to −2 were calculated, in a supercell of 96 atoms whose images lie 11.4 Å apart. There, at one mean-value k-point, away from Γ, VASP relaxed 16 defect structures with PBEsol, and then, with r²SCAN, the best at each charge that the defect held. A relaxation stops, often at its first step in the second functional, once it is predicted to gain under 4 meV more in the first or 8 meV in the second, and that gain is counted. One that runs out of steps may have up to 50 meV left. The size correction (after Kumagai and Oba) uses a static permittivity of 20, from our DFT code's perturbation theory with r²SCAN. That functional gives this crystal a direct gap of only 0.24 eV, so the permittivity is a rough one, from a coarse k-mesh that avoids the points of high symmetry. Of three sites it is on the one that is lowest at a charge of 0, by 0.07 and 0.27 eV in PBEsol. Its other charges were started only there, and on another site its levels may differ. Of the eight sites that As has, only three were calculated.", "VASP then ran DD-RSH-CAM on three of the defect's structures and on the perfect cell, with the atoms held. Those are the states that were stable in r²SCAN or might become so, and the hybrid hasn't tested any other charge. The valence-band top is the perfect cell's highest level, moved by r²SCAN's step from its k-point to the true top, and the gap of 0.5 eV is DD-RSH-CAM's by our DFT code. These values leave out spin–orbit coupling, which narrows the ground state's gap by 0.08 eV. DD-RSH-CAM's share of exact exchange falls from 100% at short range to 6% at long range, which is the inverse of the crystal's electronic permittivity, and is half way between at 0.3 Å. Where a band edge is made of d levels whose shell isn't full, DD-RSH-CAM's gap can be far too wide: by 1 to 3 eV in the monoxides from MnO to NiO (Liu et al., 2020, J. Phys.: Condens. Matter 32, 015502). In our tests it is 0.7 eV too wide in TiO₂, whose shell is empty, and in LiCoO₂, whose cobalt has no moment, it is 6.5 eV where HSE06 gives 4.2.", "As the Fermi level rises through the gap, the defect's charge goes from 0 to −1. (0/−1) lies 0.04 eV above the valence-band top and 0.44 eV below the conduction-band bottom. No positive state was found to be stable in the gap.", "Counting from the valence-band top, the study from r²SCAN's energies, in HSE06's gap of 0.6 eV, has (0/−1) at 0.21 eV. That puts (0/−1) 0.35 eV below HSE06's conduction-band bottom.", "At a charge of 0, it has 3 Rh at 2.59 to 2.65 Å, 1 Ir at 2.71 Å and 6 Hf at 2.90 to 3.02 Å, where As had 3 Rh at 2.62 Å, 1 Ir at 2.63 Å and 6 Hf at 3.01 to 3.04 Å. At a charge of −1, with one unpaired electron and 71% of the atoms' spin on one N, four Hf and one Rh, it has 3 Hf at 2.24 to 2.30 Å, 2 Rh at 2.53 to 2.64 Å and 1 Ir at 2.76 Å, where As had 3 Rh at 2.62 Å, 1 Ir at 2.63 Å and 6 Hf at 3.01 to 3.04 Å (of which 3 Hf are now 3.93 to 4.00 Å away and 1 Rh is now 4.01 Å away), and lies 1.3 Å off the site.", "The remaining notes are on the crystal's structure and ground state.", "In r²SCAN, a gap as narrow as this crystal's is often half the real one, or less."], "on_the_method": {"known_error": "This sort of defect wasn't checked systematically, but donors' levels deeper than 0.1 eV were 0.4 eV from measured ones on average, and anion vacancies' 0.2 eV."}}, "run_times": {"this_property": ["Our DFT code, r²SCAN DFPT permittivity and Born charges with their ground state (24 atoms, 100 k-points, further k-points of its own for the field's response): 32 min on 16 vCPUs (Intel Xeon).", "Our DFT code, RPA@r²SCAN dielectric matrix at one q-point with its ground state (24 atoms, 2 k-points, 1,867 empty bands, 150 eV screening cutoff): 2.6 min on 16 vCPUs (Intel Xeon).", "Our DFT code, DD-RSH-CAM single point (24 atoms, 40 k-points): 13 min on 32 vCPUs (Intel Xeon).", "Our DFT code, DD-RSH-CAM's screened stand-in single point with band energies, 2 runs (24 atoms, 40 k-points): 19 min (bands at 2 k-points) and 24 min (bands at 5 k-points) on 32 vCPUs (Intel Xeon).", "Our DFT code, r²SCAN single point (24 atoms, 24 k-points): 35 s on 4 vCPUs (AMD EPYC).", "Our DFT code, HSE06 single point with band energies, 2 runs (24 atoms, 40 k-points): 13 min (bands at 5 k-points) and 13 min (bands at 2 k-points) on 32 vCPUs (AMD EPYC).", "Our DFT code, r²SCAN single point with band energies (24 atoms, 40 k-points, bands at 4 k-points): 55 s on 4 vCPUs (AMD EPYC).", "Our DFT code, r²SCAN DFPT permittivity and Born charges with their ground state (24 atoms, 18 k-points): 15 min on 16 vCPUs (AMD EPYC).", "Our DFT code, r²SCAN DFPT Γ-point phonons with their ground state (24 atoms, 18 k-points): 3.0 h on 16 vCPUs (AMD EPYC).", "pydefect, finite-size charge corrections, 16 runs: 2 to 3 s each on 4 vCPUs (AMD EPYC), summing to 46 s.", "Its runs, timed or not, include those on the perfect crystal, and the semilocal search for the defect's structures."]}}